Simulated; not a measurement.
{"formula": "BaGeF6", "space_group": "R-3m", "property": "shifts of the vibrations at Γ with pressure", "method": {"name": "harmonic modes at Γ, from force constants by perturbation theory in r²SCAN, in cells with 2% less and more volume, with the shape and atoms relaxed", "program": "The DFT code, with our own scripts for the modes and their slopes", "known_error": "In our tests on 14 insulators without moments, half of 62 measured slopes, all under 10 cm⁻¹ per GPa, were met within 0.4, and nine in ten within 1.1."}, "notes": ["A Grüneisen parameter is −d ln ν/d ln V, and a slope is that times the frequency over the bulk modulus, both at zero pressure and 0 K.", "A line whose frequency is imaginary or zero is given no shift.", "In our tests, two codes' Grüneisen parameters differed by up to 0.15 for lines above 170 cm⁻¹, and mostly by up to 0.4 for those from 90 to 150, and none under 90 was compared. For a line near 90 cm⁻¹ that pressure softens fast, they were −5.9 and −4.4.", "Polar modes are taken at their transverse frequencies.", "A negative frequency is an imaginary one.", "The remaining notes are on the crystal's structure and ground state.", "The gap of a halide in r²SCAN is typically 25 to 35% too narrow, by our tests."], "caution": "Some of these results are doubtful; see the notes after them.", "values": {"highest_mode_slope_cm-1_per_GPa": null, "highest_mode_gruneisen_parameter": null, "least_gruneisen_parameter_of_modes_from_50_cm-1": null, "modes": [{"frequency_cm-1": -35, "symmetry": "A2g", "allowed_in": "neither Raman nor infrared", "gruneisen_parameter": null, "slope_cm-1_per_GPa": null, "kinetic_energy_and_motion": "F 100%; turns GeF₆ groups"}, {"frequency_cm-1": 102, "symmetry": "Eu", "allowed_in": "infrared", "gruneisen_parameter": null, "slope_cm-1_per_GPa": null, "kinetic_energy_and_motion": "Ba 57%, F 29%"}, {"frequency_cm-1": 127, "symmetry": "A2u", "allowed_in": "infrared", "gruneisen_parameter": null, "slope_cm-1_per_GPa": null, "kinetic_energy_and_motion": "Ba 57%, F 33%"}, {"frequency_cm-1": 133, "symmetry": "Eg", "allowed_in": "Raman", "gruneisen_parameter": null, "slope_cm-1_per_GPa": null, "kinetic_energy_and_motion": "F 100%; turns GeF₆ groups"}, {"frequency_cm-1": 238, "symmetry": "A1u", "allowed_in": "neither Raman nor infrared", "gruneisen_parameter": null, "slope_cm-1_per_GPa": null, "kinetic_energy_and_motion": "F 100%; bends GeF₆ groups"}, {"frequency_cm-1": 239, "symmetry": "Eu", "allowed_in": "infrared", "gruneisen_parameter": null, "slope_cm-1_per_GPa": null, "kinetic_energy_and_motion": "F 99%; bends GeF₆ groups"}, {"frequency_cm-1": 312, "symmetry": "Eu", "allowed_in": "infrared", "gruneisen_parameter": null, "slope_cm-1_per_GPa": null, "kinetic_energy_and_motion": "F 63%, Ge 37%; bends GeF₆ groups"}, {"frequency_cm-1": 328, "symmetry": "A1g", "allowed_in": "Raman", "gruneisen_parameter": null, "slope_cm-1_per_GPa": null, "kinetic_energy_and_motion": "F 100%; bends GeF₆ groups"}, {"frequency_cm-1": 330, "symmetry": "Eg", "allowed_in": "Raman", "gruneisen_parameter": null, "slope_cm-1_per_GPa": null, "kinetic_energy_and_motion": "F 100%; bends GeF₆ groups"}, {"frequency_cm-1": 353, "symmetry": "A2u", "allowed_in": "infrared", "gruneisen_parameter": null, "slope_cm-1_per_GPa": null, "kinetic_energy_and_motion": "F 58%, Ge 41%; bends GeF₆ groups"}, {"frequency_cm-1": 484, "symmetry": "Eg", "allowed_in": "Raman", "gruneisen_parameter": null, "slope_cm-1_per_GPa": null, "kinetic_energy_and_motion": "F 100%; stretches Ge–F antisymmetrically"}, {"frequency_cm-1": 580, "symmetry": "Eu", "allowed_in": "infrared", "gruneisen_parameter": null, "slope_cm-1_per_GPa": null, "kinetic_energy_and_motion": "F 74%, Ge 26%; stretches Ge–F antisymmetrically"}, {"frequency_cm-1": 593, "symmetry": "A2u", "allowed_in": "infrared", "gruneisen_parameter": null, "slope_cm-1_per_GPa": null, "kinetic_energy_and_motion": "F 74%, Ge 26%; stretches Ge–F antisymmetrically"}, {"frequency_cm-1": 627, "symmetry": "A1g", "allowed_in": "Raman", "gruneisen_parameter": null, "slope_cm-1_per_GPa": null, "kinetic_energy_and_motion": "F 100%; stretches Ge–F symmetrically"}], "bulk_modulus_GPa": 60, "percent_change_of_axes_for_1_percent_of_volume": {"a": 0.35, "c": 0.31}}, "structure": {"cell": {"a": 7.341, "c": 7.107}, "sites": [["Ba", "3a", 0, 0, 0], ["Ge", "3b", 0, 0, 0.5], ["F", "18h", 0.1137, 0.8863, 0.6515]], "relaxed_in": "r²SCAN", "starting_structure": "a measured one from the Crystallography Open Database"}, "ground_state": {"method": "r²SCAN", "program": "dft", "energy_above_hull_meV_per_atom": 0, "magnetic_order": "none"}, "notes_on_the_results": {"notes": ["An imaginary frequency means that in r²SCAN the crystal would distort along that vibration. Moving the atoms along the vibration at 35i cm⁻¹ would lower the space group to R-3.", "No shift counts as a value, since the structure is unstable as calculated.", "Its harmonic spectrum, by frozen waves, has a mode of 35i cm⁻¹ at Γ, so the crystal may distort at 0 K, and all of this is for the undistorted structure."]}, "run_times": {"this_property": ["r²SCAN relaxation in a fixed cell, 5 runs (8 atoms, 325 k-points): from 9 s (2 steps) to 18 s (4 steps) on 4 vCPUs (AMD EPYC), summing to 63 s.", "r²SCAN DFPT Γ-point phonons with their ground state, 3 runs (8 atoms, 100 k-points): 10 to 12 s each on 16 vCPUs (AMD EPYC), summing to 33 s.", "Together these used 13 vCPU-minutes."]}}